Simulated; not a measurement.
{"formula": "CdInPS", "space_group": "R3m", "property": "point defect", "of": {"defect": "P on S's site"}, "method": {"name": "DD-RSH-CAM supercell at one k-point, with the atoms held where r²SCAN+rVV10 left them after a search in PBEsol, and corrected for its size", "program": "VASP 6.6.1, with our DFT code for the band gap and the permittivities, and pydefect 0.10.1 for the correction"}, "notes": ["Charges from +3 to −1 were calculated, in a supercell of 48 atoms whose images lie 11.0 Å apart. There, at one mean-value k-point, away from Γ, VASP relaxed 16 defect structures with PBEsol, and then, with r²SCAN+rVV10, the best at each charge that the defect held. A relaxation stops, often at its first step in the second functional, once it is predicted to gain under 4 meV more in the first or 8 meV in the second, and that gain is counted. One that runs out of steps may have up to 50 meV left. The size correction (after Kumagai and Oba) uses a static permittivity of 10.6 to 10.8 by axis.", "The remaining notes are on the crystal's structure and ground state.", "The gap in r²SCAN+rVV10 is typically 20 to 30% too narrow, by our tests."], "caution": "Some of these results are doubtful; see the notes after them.", "values": {"stable_charges": null, "transition_levels": null}, "structure": {"cell": {"a": 4.148, "c": 20.371}, "sites": [["Cd", "3a", 0, 0, 0], ["In", "3a", 0, 0, 0.4966], ["P", "3a", 0, 0, 0.1242], ["S", "3a", 0, 0, 0.6208]], "relaxed_in": "r²SCAN+rVV10", "starting_structure": "a calculated one, made by putting other elements into a structure from the Materials Project or the Crystallography Open Database and relaxing it with the learned potential PET-OMat"}, "ground_state": {"method": "r²SCAN+rVV10", "program": "our DFT code", "energy_above_hull_meV_per_atom": 12, "magnetic_order": "none"}, "notes_on_the_results": {"notes": ["VASP then ran DD-RSH-CAM on three of the defect's structures and on the perfect cell, with the atoms held. Those are the states that were stable in r²SCAN or might become so, and the hybrid hasn't tested any other charge. The valence-band top is the perfect cell's highest level, moved by r²SCAN's step from its k-point to the true top, and the gap of 1.8 eV is DD-RSH-CAM's by our DFT code. DD-RSH-CAM's share of exact exchange falls from 100% at short range to 14% at long range, which is the inverse of the crystal's electronic permittivity, and is half way between at 0.4 Å.", "Its levels in DD-RSH-CAM aren't settled, since at a charge of 0 a carrier has a wide orbital, which in so small a cell gains up to 0.2 eV too much by exchange with itself.", "Counting from the valence-band top, the study from r²SCAN+rVV10's energies, in HSE06's gap of 1.6 eV, has (0/−1) at 0.12 eV. That puts (0/−1) 1.46 eV below HSE06's conduction-band bottom.", "These further numbers aren't settled. By DD-RSH-CAM's own states, at +1, 0 and −1, (+1/0) lies 0.04 eV above the valence-band top, and (0/−1) lies 0.39 eV above the valence-band top. The energy of so spread a hole depends on the cell. At its one k-point, the perfect crystal's highest filled level lies 0.23 eV below the valence-band top, and the hole gains up to 0.23 eV by exchange with itself."], "on_the_method": {"known_error": "This sort of defect wasn't checked systematically, but donors' levels deeper than 0.1 eV were 0.4 eV from measured ones on average, and anion vacancies' 0.2 eV."}}, "run_times": {"this_property": ["Our DFT code, r²SCAN DFPT permittivity and Born charges with their ground state (4 atoms, 256 k-points, 864-point k-mesh for the density and further k-points of its own for the field's response): 66 s on 4 vCPUs (AMD EPYC).", "Our DFT code, RPA@r²SCAN dielectric matrix at one q-point with its ground state (4 atoms, 4 k-points, 908 empty bands, 150 eV screening cutoff): 6 s on 16 vCPUs (AMD EPYC).", "Our DFT code, DD-RSH-CAM single point (4 atoms, 196 k-points): 31 s on 16 vCPUs (AMD EPYC).", "Our DFT code, r²SCAN single point, 2 runs (4 atoms): 5 s (108 k-points) and 9 s (392 k-points) on 4 vCPUs (AMD EPYC).", "Our DFT code, r²SCAN single point with band energies, 2 runs (4 atoms, 108 k-points): 5 s (bands at 3 k-points) and 8 s (bands at 68 k-points) on 4 vCPUs (AMD EPYC).", "Our DFT code, HSE06 single point (4 atoms, 196 k-points): 12 s on 16 vCPUs (AMD EPYC).", "Our DFT code, r²SCAN single point with band energies (4 atoms, 196 k-points, bands at 4 k-points): 5 s on 4 vCPUs (AMD EPYC 9R45).", "Our DFT code, r²SCAN DFPT Γ-point phonons, permittivity and Born charges with their ground state (4 atoms, 256 k-points, 864-point k-mesh for the density and further k-points of its own for the field's response): 62 s on 4 vCPUs (Intel Xeon 6975P-C).", "pydefect, finite-size charge corrections, 20 runs: 2 to 4 s each on 4 vCPUs (AMD EPYC), summing to 55 s.", "Its runs, timed or not, include those on the perfect crystal, and the semilocal search for the defect's structures."]}}